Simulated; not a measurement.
{"formula": "CsEuBi", "space_group": "P4/nmm", "property": "magnetic ground state among collinear orders", "method": {"name": "r²SCAN+rVV10", "program": "dft", "known_error": "On compounds whose moments are Eu's in our tests, it told rightly whether a magnet has a net moment or is an antiferromagnet in 40 of 65, gave a net moment to 25 of the 51 antiferromagnets, and gave moments to all 6 that have no magnetic order. Its competing phases and elements may have used any of our builds. Put on one zero, their energies agreed within 0.13 meV per atom in nine of ten, but about one magnetic run in fifty ended in another state."}, "notes": ["The moments are spins alone, and a site's is that within a sphere whose radius is about 0.4 of its atom's shortest bond.", "The values with spin–orbit coupling rest on a further run, with no atom moved and the spins started along c. All the others leave it out.", "r²SCAN can make the volume of a compound of divalent Eu 5% too small.", "r²SCAN puts europium's filled 4f states too high, so the real gap may be much wider than r²SCAN's.", "The ground state's two gaps alone don't show whether spin–orbit coupling has inverted the bands.", "With spin–orbit coupling a gap in r²SCAN+rVV10 is usually too narrow, unless the bands are inverted, so it needn't be nearer the real one than the gap without."], "caution": "Some of these results are doubtful; see the notes after them.", "structure": {"origin_choice": 2, "cell": {"a": 5.618, "c": 8.958}, "sites": [["Cs", "2c", 0.25, 0.25, 0.3667], ["Eu", "2a", 0.75, 0.25, 0], ["Bi", "2c", 0.25, 0.25, 0.8015]], "relaxed_in": "r²SCAN+rVV10", "starting_structure": "a calculated one from the Alexandria database"}, "values": {"magnetic_order": "ferromagnetic", "kind_of_order_is_decided_in_this_method": false, "net_moment_μB_per_formula_unit": 7.0, "magnetisation_T": 0.58, "site_moments_μB": {"Eu": 6.94, "Bi": -0.07}, "with_spin_orbit": {"sizes_of_spin_moments_μB": {"Eu": 6.91}, "net_spin_moment_μB_per_formula_unit": 6.99}, "without_it_on_the_same_k_points": {"sizes_of_spin_moments_μB": {"Eu": 6.94}, "net_spin_moment_μB_per_formula_unit": 7.0}, "list_of_orders": [{"order": "parallel spins", "energy_meV_per_magnetic_atom": 0}, {"order": "spins opposed in half of the Eu–Eu pairs at 3.97 Å, all at 5.62 Å and none at 8.96 Å", "energy_meV_per_magnetic_atom": 0.3}, {"order": "spins opposed in half of the Eu–Eu pairs at 3.97 Å, all at 5.62 Å and all at 8.96 Å", "energy_meV_per_magnetic_atom": 0.4}, {"order": "spins opposed in none of the Eu–Eu pairs at 3.97 Å, none at 5.62 Å and all at 8.96 Å", "energy_meV_per_magnetic_atom": 0.6}, {"order": "spins opposed in all of the Eu–Eu pairs at 3.97 Å, none at 5.62 Å and all at 8.96 Å", "energy_meV_per_magnetic_atom": 13.9}]}, "ground_state": {"method": "r²SCAN+rVV10", "program": "dft", "energy_above_hull_meV_per_atom": 0}, "notes_on_the_results": {"notes": ["By their coarse meshes of k-points, the list's energies can be several meV off.", "The magnetic order is undecided, since the lowest states are too close to rank with confidence. One of them has opposed spins and no net moment, and the values are for another.", "No state is clearly lower than this one, of those found from eight collinear starts. The list's distances and energies, per Eu, are from rougher runs with fewer k-points, on the structure relaxed from parallel spins. With the two compared states relaxed and with the full k-points, the best other state lies 0.1 meV per Eu lower. That is so slight that parallel spins are shown by convention. The list leaves out further states, from +3.8 up."]}}